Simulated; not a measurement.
{"formula": "IrF4", "space_group": "P2_12_12_1", "property": "magnetic ground state among collinear orders", "method": {"name": "r²SCAN", "program": "The DFT code, and the DFT code for spin–orbit coupling, in r²SCAN's locally collinear form", "known_error": "On insulators without a U in our tests, it told rightly whether a magnet has a net moment or is an antiferromagnet in 124 of 135, missed measured ordered moments by 0.4 μB on average, and gave an order to 9 of 22 that really have none. Its competing phases and elements may have used any of our builds. Put on one zero, their energies agreed within 0.13 meV per atom in nine of ten, but about one magnetic run in fifty ended in another state."}, "notes": ["The moments are spins alone, and a site's is that within a sphere whose radius is about 0.4 of its atom's shortest bond. That holds only a third to three quarters of a 4d or 5d ion's spin.", "A label such as F1 counts that element's sites, in the structure's order.", "The values with spin–orbit coupling rest on a further run, with no atom moved and the spins started along c. All the others leave it out.", "The magnetic orders were compared without spin–orbit coupling, which is strong on Ir, and can change which is lowest."], "caution": "Some of these results are doubtful; see the notes after them.", "structure": {"cell": {"a": 4.98, "b": 5.502, "c": 9.152}, "sites": [["Ir", "4a", 0.1624, 0.1284, 0.1216], ["F", "4a", 0.0319, 0.8622, 0.7376], ["F", "4a", 0.0278, 0.8362, 0.2305], ["F", "4a", 0.1804, 0.0844, 0.49], ["F", "4a", 0.1784, 0.6104, 0.4982]], "relaxed_in": "r²SCAN", "starting_structure": "a calculated one from the Open Quantum Materials Database"}, "values": {"magnetic_order": "ferromagnetic", "kind_of_order_is_decided_in_this_method": true, "net_moment_μB_per_formula_unit": 1.0, "magnetisation_T": 0.19, "site_moments_μB": {"Ir": 0.45, "F1": 0.11, "F2": 0.04, "F3": 0.11, "F4": 0.03}, "with_spin_orbit": {"sizes_of_spin_moments_μB": {"Ir": 0.33}, "net_spin_moment_μB_per_formula_unit": 0.66}, "without_it_on_the_same_k_points": {"sizes_of_spin_moments_μB": {"Ir": 0.46}, "net_spin_moment_μB_per_formula_unit": 1.0}, "list_of_orders": [{"order": "parallel spins", "energy_meV_per_magnetic_atom": 0}, {"order": "spins opposed in half of the Ir–Ir pairs at 3.60 Å, none at 3.96 Å and half at 4.87 Å", "energy_meV_per_magnetic_atom": 2.2}, {"order": "spins opposed in none of the Ir–Ir pairs at 3.60 Å, half at 3.96 Å and half at 4.87 Å", "energy_meV_per_magnetic_atom": 2.3}, {"order": "spins opposed in none of the Ir–Ir pairs at 3.60 Å, all at 3.96 Å and all at 4.87 Å", "energy_meV_per_magnetic_atom": 4.4}]}, "ground_state": {"method": "r²SCAN", "program": "The DFT code, and the DFT code for spin–orbit coupling, in r²SCAN's locally collinear form", "energy_above_hull_meV_per_atom": 19}, "notes_on_the_results": {"notes": ["By their coarse meshes of k-points, the list's energies can be several meV off.", "Another structure of this formula, one from the Materials Project in space group Fdd2, lies 19 meV per atom below the crystal.", "The pairs that F bridges at over 140° are Ir–F–Ir at 3.96 Å (161°).", "This is the lowest state found from 18 collinear starts. The list's distances and energies, per Ir, are from rougher runs with fewer k-points, on the structure relaxed from parallel spins. With the full k-points, and relaxed only where that promised a gain, the best other state lies 2.2 meV per Ir higher. The list leaves out further states, from +4.8 up.", "Without a U, the gap in r²SCAN of a compound with moments on an open d shell can be several times too narrow.", "The two runs' gaps are 0.61 eV with the coupling and 0.65 eV without it, and the gap that is given adds that change to the ground state's own. With the coupling, single spins ended up to 24° from their starting order and axis, so its changes include that.", "With spin–orbit coupling, Ir's spin density can point many ways within each atom, and r²SCAN has no unique form for that. The run with it takes the locally collinear form, which follows the spin's direction at each point. The gap and Ir's spin can depend strongly on that choice, and on the code. The projected form, which is the DFT code's default and takes only the spin along one axis, tends to give narrower gaps, and the multicollinear form wider ones. None is known to be the most accurate.", "The integral of the spin density's size, whatever its direction, is 0.99 μB per formula unit with the coupling and 1.05 without it."]}}